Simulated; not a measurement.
{"formula": "ScMn6AlGe5", "space_group": "P-6m2", "property": "magnetic ground state among collinear orders", "method": {"name": "r²SCAN", "program": "dft", "known_error": "On metals of V to Ni other than oxides and halides in our tests, it told rightly whether a magnet has a net moment or is an antiferromagnet in 82 of 96, made strong magnets' net moments 14% too large on average, and gave moments to 13 of 22 that have no magnetic order. Its competing phases and elements may have used any of our builds. Put on one zero, their energies agreed within 0.13 meV per atom in nine of ten, but about one magnetic run in fifty ended in another state."}, "notes": ["The moments are spins alone, and a site's is that within a sphere whose radius is about 0.4 of its atom's shortest bond.", "A label such as Ge3 counts that element's sites, in the structure's order.", "Plain r²SCAN's moments in the antiferromagnetic metals that we tested were about right where the measured ones are large, but 1 to 2 μB too high where those are about 2 μB or less. Plain r²SCAN also gives moments, small or large, to many metals that have no magnetic order.", "r²SCAN's large moments on Mn made several metals' volumes over 5% too large in our tests."], "caution": "Some of these results are doubtful; see the notes after them.", "values": {"magnetic_order": "antiferromagnetic", "kind_of_order_is_decided_in_this_method": true, "net_moment_μB_per_formula_unit": 0.0, "site_moments_μB": {"Mn": [3.05, -3.05, 2.74, -2.74], "Al": [0.12, -0.12], "Ge3": [0.09, -0.09], "Ge4": [0.06, -0.06]}, "list_of_orders": [{"order": "spins opposed in none of the Mn–Mn pairs at 2.54 Å, none at 2.56 Å, all at 4.07 Å and none at 4.17 Å", "energy_meV_per_magnetic_atom": -6.4}, {"order": "parallel spins", "energy_meV_per_magnetic_atom": 0}, {"order": "the ground state's order (spins opposed in 2/3 of the Mn–Mn pairs at 2.54 Å, none at 2.56 Å, all at 4.07 Å and none at 4.17 Å)", "energy_meV_per_magnetic_atom": 8.9}, {"order": "spins opposed in 2/3 of the Mn–Mn pairs at 2.54 Å, none at 2.56 Å, none at 4.07 Å and none at 4.17 Å", "energy_meV_per_magnetic_atom": 23}]}, "structure": {"cell": {"a": 5.157, "c": 8.246}, "sites": [["Sc", "1a", 0, 0, 0], ["Mn", "6n", 0.5009, 0.4991, 0.2474], ["Al", "1d", "1/3", "2/3", 0.5], ["Ge", "1c", "1/3", "2/3", 0], ["Ge", "1e", "2/3", "1/3", 0], ["Ge", "1f", "2/3", "1/3", 0.5], ["Ge", "2g", 0, 0, 0.341]], "relaxed_in": "r²SCAN", "starting_structure": "a calculated one, made by putting other elements into a structure from the Materials Project or the Crystallography Open Database and relaxing it with the learned potential PET-OMat"}, "ground_state": {"method": "r²SCAN", "program": "dft", "energy_above_hull_meV_per_atom": 26}, "notes_on_the_results": {"notes": ["By their coarse meshes of k-points, the list's energies can be several meV off.", "Spins are opposed in 2/3 of the Mn–Mn pairs at 2.56 Å and in none at 2.59 Å.", "This is the lowest state found from 23 collinear starts. The list's distances and energies, per Mn, are from rougher runs with fewer k-points, on the structure relaxed from parallel spins. With the two compared states relaxed and with the full k-points, this state lies 8.3 meV per Mn below parallel spins. The order that is lowest in the list ends 0.5 meV per Mn above this one. The list leaves out further states, from +39 up.", "In its magnetic order, a distortion shifts atoms by up to 0.09 Å, which is averaged out in the structure that is given."]}}